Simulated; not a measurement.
{"formula": "BaCaLa2Ni", "space_group": "P4/mmm", "property": "electric field gradients and quadrupole couplings", "method": {"name": "r²SCAN", "program": "our DFT code", "known_error": "In our tests on 74 crystals, 83 quadrupole couplings of various elements lay typically 10% from the measured ones, and within 25% four times in five, though small ones can be far off."}, "notes": ["The gradients are for atoms at rest. Vzz is the tensor's principal value of largest size. A coupling is the size of eQVzz/h, for the isotope's tabulated quadrupole moment Q (Stone, IAEA, INDC(NDS)-0833, 2021).", "The gradient at Ni is less sure than the known error says. In our repeats of gradients over 0.3 × 10²¹ V/m² that passed our other checks, our DFT code's and VASP's sizes differed by over a quarter at 17 of 48 sites of Ni and 12 of 44 of Ir, against 4% of all others."], "caution": "Some of these results are doubtful; see the notes after them.", "structure": {"cell": {"a": 5.584, "c": 6.02}, "sites": [["Ba", "1a", 0, 0, 0], ["Ca", "1c", 0.5, 0.5, 0], ["La", "2e", 0, 0.5, 0.5], ["Ni", "1d", 0.5, 0.5, 0.5]], "relaxed_in": "r²SCAN", "starting_structure": "a calculated one from the Alexandria database"}, "values": {"sites": {"Ba": {"Vzz_1e21_V_per_m2": 1.76, "asymmetry": 0.0, "isotope": "137Ba", "quadrupole_coupling_size_MHz": 10.1, "highest_NQR_line_MHz": 5.03}, "Ca": {"Vzz_1e21_V_per_m2": -5.86, "asymmetry": 0.0, "isotope": "43Ca", "quadrupole_coupling_size_MHz": 5.78, "highest_NQR_line_MHz": 1.24}, "La": {"Vzz_1e21_V_per_m2": -5.17, "asymmetry": 0.77, "Vzz_axis": "at right angles to c (towards a neighbouring Ni)", "isotope": "139La", "quadrupole_coupling_size_MHz": 25.7, "highest_NQR_line_MHz": 5.17}, "Ni": {"Vzz_1e21_V_per_m2": -10.6, "asymmetry": 0.0, "isotope": "61Ni", "quadrupole_coupling_size_MHz": 41.4, "highest_NQR_line_MHz": 20.7}}}, "ground_state": {"method": "r²SCAN", "program": "our DFT code", "energy_above_hull_meV_per_atom": 90, "magnetic_order": "none"}, "notes_on_the_results": {"notes": ["At Ba, Ca and Ni, a coarser mesh of k-points may change the gradient by up to a quarter, or by 0.04 × 10²¹ V/m² where it is small."]}, "run_times": {"this_property": ["Our DFT code, r²SCAN single point with electric field gradients, 2 runs (5 atoms): 31 s (1,008 k-points) and 46 s (2,178 k-points) on 4 vCPUs (Intel Xeon)."]}}